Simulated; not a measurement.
{"material": "amorphous SiO₂/largely crystalline HfO₂ with an oxide layer of 75% C and 25% Lu", "family": "dipole layers between amorphous silica and largely crystalline hafnia", "design": {"dopant": "Lu", "codopant": "C", "share": 75}, "added_cations_1e14_per_cm2": {"C": 5.44, "Lu": 1.81}, "method": "Learned potentials made this structure. NEP89 quenched the two films, and PET-MAD relaxed them, and then, with every mass set to 25 u, melted the middle of the stack at 5000 K, held it at 3200 K for 4.5 ps, cooled it to 1400 K in 9 ps and then to 100 K, and relaxed it. r²SCAN at 500 eV (PAW, Γ point, dipole correction) then relaxed it for up to 12 steps, towards 0.12 eV/Å. Atoms tagged 0 stayed where the potentials put them, and those tagged 2 moved as one body. The undoped stacks' and crystalline oxides' values were calculated beforehand in the DFT code, with the same PAW files. A threshold shift is the vacuum step of a blank, which is the same stack with a layer of HfO₂, less this stack's. In trials with C alone, no chain of bonds joined the silica to the hafnia in 12 of 16 cells. The shift of such a cell is that of two separate faces with the oxide between them, and not of a bonded gate stack. About half of the carbon was free CO₂.", "check_against_measurements": "This method missed its check: for six elements, differences between mean shifts were 0.32 V off, where 0.25 was allowed and predicting no change gives 0.44. That supports a large change's direction, and not its size. The other quantities are unchecked. No measured shift was compared for C. No measured shift was compared for Lu.", "limits": "There is no silicon channel, gate metal or fixed charge, and the layer was put at the interface by hand. The potentials have no explicit long-range electrostatics. PET-MAD's energies favour large dipoles more than r²SCAN's do, so it probably exaggerates differences between layers. The slab's free faces can set its gap. The melt's height is fixed by an assumed volume for each oxide, which the added thickness mostly repeats.", "note": "This is one small glass. Its step scatters from glass to glass by 0.6 to 1.2 V, depending on the layer, so only the mean of many is a prediction. A state's shares are as the DFT code divides it among the atoms, and another division would give other shares.", "zero_of_the_shifts": "The blank only adds HfO₂ to HfO₂, which should shift nothing, yet its vacuum step lies 0.26 ± 0.05 V from that of the stack with no layer, for an unknown cause. So the zero of these shifts is unsure by about that much, and those from the blank were mostly more negative than the measured ones.", "threshold_shift_of_all_cells_V": {"mean": -0.466, "standard_error": 0.112, "cells": 119, "mean_from_the_stack_with_no_layer": -0.196}, "r2SCAN": {"vacuum_step_hafnia_less_silica_eV": -0.941, "slab_gap_eV": 4.492, "highest_filled_state_shares": {"O": 0.95, "Si": 0.01, "Hf": 0.04, "C": 0.0, "Lu": 0.0}, "lowest_empty_state_shares": {"O": 0.51, "Si": 0.05, "Hf": 0.04, "C": 0.08, "Lu": 0.32}, "threshold_shift_V": -0.56, "largest_force_left_eV_per_angstrom": 1.353, "dopants": {"C": {"effective_coordination_number": 2.16, "oxygen_bond_angstrom": 1.183, "share_of_its_oxygens_on_Si": 0.0, "share_of_its_oxygens_on_Hf": 0.31}, "Lu": {"effective_coordination_number": 4.39, "oxygen_bond_angstrom": 2.155, "share_of_its_oxygens_on_Si": 0.8, "share_of_its_oxygens_on_Hf": 0.0}}, "Si_O_Si_bridges": 44, "oxygens_on_one_Si": 8, "O_O_bonds": 0}, "structure_from_the_learned_potentials": {"cell_angstrom": [10.5, 10.5, 30.0], "elements": "O Si O O O O Si O O O Si O O O Si O O Si O Si O Si O O O Si O Si Si O Si Si O O O O Si O O O O O Si O O O O O Si Si Si Si O O O O O O O O Si O O Si Si Si O O Si O Si O O Hf O Hf Hf Hf Hf O Hf O Hf Hf O O Hf O Hf O Hf O Hf O O Hf O O O Hf O Hf O O O O O O O O O O Hf O O O O O O O O O O O Hf Hf Hf O Hf O O Hf O O O O Hf O Hf O Hf O O O C O O O O O O O Lu C O O O C Lu O O C C O O C O", "tags": "01010000100110100100010101110100001000111101111011010101101111101001001111221122122112121211222211111221222112212122211112221221111212111222212111111111111111111111111", "positions_angstrom": [[2.121, 7.28, 5.288], [6.797, 9.262, 9.848], [10.264, 1.556, 8.023], [1.818, 2.056, 18.146], [2.691, 8.242, 7.777], [8.355, 8.876, 6.842], [4.831, 10.38, 6.171], [0.05, 10.174, 6.062], [1.492, 3.19, 12.903], [6.27, 8.581, 8.41], [0.687, 0.964, 6.799], [2.88, 9.027, 11.565], [1.271, 2.605, 10.13], [10.127, 7.461, 5.659], [2.876, 7.545, 10.95], [0.096, 8.623, 8.074], [5.405, 4.219, 6.437], [5.393, 6.337, 10.038], [1.073, 3.748, 7.627], [0.381, 2.865, 8.782], [3.674, 9.359, 5.593], [9.516, 4.441, 10.737], [3.021, 3.514, 5.764], [8.424, 8.776, 10.076], [0.8, 4.905, 5.304], [2.129, 1.159, 16.777], [7.784, 2.599, 14.049], [1.363, 1.733, 13.609], [0.868, 6.426, 5.871], [4.176, 7.382, 10.01], [1.425, 3.586, 6.052], [3.498, 0.993, 8.394], [4.831, 1.484, 5.697], [4.603, 10.494, 7.764], [6.228, 9.479, 11.459], [6.742, 6.724, 6.68], [9.913, 8.779, 6.612], [4.023, 2.496, 7.996], [3.209, 0.65, 9.974], [3.112, 4.114, 11.09], [8.16, 0.833, 12.055], [8.679, 5.788, 10.481], [6.857, 8.356, 6.924], [5.343, 5.309, 11.261], [4.398, 4.36, 13.454], [9.575, 3.679, 9.32], [8.972, 3.401, 11.869], [1.055, 6.288, 7.49], [3.978, 5.051, 12.102], [8.788, 2.161, 12.911], [1.317, 7.613, 8.38], [8.262, 7.281, 10.922], [0.813, 2.128, 5.649], [0.729, 10.249, 10.772], [2.126, 0.716, 7.542], [2.247, 0.767, 12.633], [0.998, 0.028, 17.056], [6.137, 9.443, 5.928], [5.709, 1.624, 12.364], [3.077, 6.453, 12.155], [2.26, 10.489, 11.171], [0.52, 4.854, 11.192], [1.885, 1.671, 15.157], [5.452, 5.758, 7.051], [6.544, 0.619, 11.466], [3.242, 7.932, 6.259], [4.287, 6.706, 6.444], [6.681, 7.256, 10.445], [4.372, 2.923, 6.453], [5.309, 5.519, 8.657], [1.61, 3.663, 11.348], [1.563, 7.348, 9.97], [4.106, 2.02, 20.329], [7.976, 5.64, 19.224], [2.538, 3.386, 22.691], [4.289, 4.8, 23.177], [4.164, 5.696, 19.276], [9.559, 3.096, 20.559], [4.288, 10.047, 23.191], [6.043, 5.912, 22.897], [6.012, 8.583, 20.641], [9.537, 3.382, 22.695], [0.788, 4.798, 23.177], [2.535, 8.519, 20.541], [2.502, 4.534, 19.073], [2.538, 0.66, 22.895], [9.534, 8.394, 20.519], [4.287, 8.673, 24.662], [0.634, 0.495, 19.06], [7.784, 3.425, 24.65], [4.391, 0.531, 18.943], [9.42, 1.733, 19.006], [9.539, 2.131, 24.279], [2.538, 8.634, 22.707], [4.285, 3.428, 24.648], [0.789, 10.046, 23.191], [0.853, 1.968, 20.634], [9.625, 6.957, 19.017], [9.414, 9.73, 19.037], [0.808, 5.865, 19.456], [4.949, 5.768, 17.33], [7.79, 4.798, 23.18], [0.788, 6.232, 24.708], [7.564, 7.292, 20.363], [4.289, 0.989, 24.707], [6.036, 3.388, 22.693], [6.036, 8.635, 22.707], [0.786, 4.537, 21.055], [7.908, 4.536, 21.013], [0.789, 0.988, 24.709], [0.791, 3.426, 24.648], [7.78, 9.804, 21.056], [2.539, 7.379, 24.286], [6.042, 4.727, 19.356], [7.794, 6.232, 24.711], [9.538, 0.655, 22.9], [6.04, 0.66, 22.897], [0.789, 7.278, 20.895], [6.172, 6.964, 13.885], [2.596, 10.026, 19.211], [0.728, 9.755, 20.936], [9.54, 5.91, 22.893], [9.537, 8.631, 22.706], [4.288, 6.233, 24.706], [6.002, 3.142, 20.551], [7.787, 10.045, 23.193], [6.039, 2.136, 24.278], [9.639, 4.465, 19.067], [2.458, 3.166, 20.55], [7.759, 2.014, 20.89], [2.498, 7.053, 19.065], [2.539, 2.136, 24.276], [6.146, 1.799, 18.956], [2.537, 5.912, 22.892], [4.518, 7.274, 20.468], [4.32, 9.793, 21.061], [7.787, 0.608, 19.41], [7.789, 0.987, 24.712], [9.54, 7.378, 24.286], [0.789, 8.673, 24.662], [6.04, 7.381, 24.288], [6.024, 9.748, 18.976], [7.784, 8.672, 24.664], [5.95, 4.293, 15.966], [9.756, 4.984, 15.049], [7.189, 5.627, 17.268], [7.478, 9.377, 15.385], [8.952, 7.727, 12.266], [10.221, 1.421, 13.366], [2.608, 4.803, 15.764], [3.737, 0.83, 17.03], [7.792, 0.52, 16.982], [5.738, 2.988, 14.139], [7.649, 10.182, 16.188], [4.202, 4.502, 21.049], [0.985, 5.78, 17.09], [9.97, 3.929, 15.48], [6.03, 5.202, 16.837], [9.61, 9.699, 11.864], [0.011, 9.258, 14.07], [6.812, 0.46, 9.802], [0.747, 8.64, 14.736], [5.334, 7.704, 14.192], [9.597, 6.047, 14.618], [4.492, 8.435, 14.51], [1.817, 5.282, 16.436], [1.479, 8.032, 15.373]]}, "structure_after_r2SCAN": {"cell_angstrom": [10.5, 10.5, 30.0], "elements": "O Si O O O O Si O O O Si O O O Si O O Si O Si O Si O O O Si O Si Si O Si Si O O O O Si O O O O O Si O O O O O Si Si Si Si O O O O O O O O Si O O Si Si Si O O Si O Si O O Hf O Hf Hf Hf Hf O Hf O Hf Hf O O Hf O Hf O Hf O Hf O O Hf O O O Hf O Hf O O O O O O O O O O Hf O O O O O O O O O O O Hf Hf Hf O Hf O O Hf O O O O Hf O Hf O Hf O O O C O O O O O O O Lu C O O O C Lu O O C C O O C O", "tags": "01010000100110100100010101110100001000111101111011010101101111101001001111221122122112121211222211111221222112212122211112221221111212111222212111111111111111111111111", "positions_angstrom": [[2.121, 7.28, 5.288], [6.845, 9.407, 9.691], [10.264, 1.556, 8.023], [1.773, 1.814, 17.712], [2.691, 8.242, 7.777], [8.355, 8.876, 6.842], [4.831, 10.38, 6.171], [0.05, 10.174, 6.062], [1.426, 3.321, 12.703], [6.27, 8.581, 8.41], [0.687, 0.964, 6.799], [2.856, 9.038, 11.57], [1.293, 2.598, 10.085], [10.127, 7.461, 5.659], [2.897, 7.557, 10.934], [0.096, 8.623, 8.074], [5.405, 4.219, 6.437], [5.438, 6.365, 10.034], [1.073, 3.748, 7.627], [0.381, 2.865, 8.782], [3.674, 9.359, 5.593], [9.531, 4.578, 10.604], [3.021, 3.514, 5.764], [8.431, 8.879, 9.936], [0.8, 4.905, 5.304], [2.034, 1.076, 16.256], [7.611, 2.461, 13.785], [1.248, 1.856, 13.332], [0.868, 6.426, 5.871], [4.22, 7.416, 10.024], [1.425, 3.586, 6.052], [3.498, 0.993, 8.394], [4.831, 1.484, 5.697], [4.603, 10.494, 7.764], [6.275, 9.639, 11.257], [6.742, 6.724, 6.68], [9.913, 8.779, 6.612], [4.023, 2.496, 7.996], [3.233, 0.631, 9.953], [3.128, 4.213, 10.885], [8.132, 1.072, 11.639], [8.82, 5.957, 10.22], [6.857, 8.356, 6.924], [5.374, 5.332, 11.256], [4.262, 4.212, 13.294], [9.55, 3.652, 9.292], [8.921, 3.674, 11.825], [1.055, 6.288, 7.49], [3.972, 5.049, 12.003], [8.686, 2.292, 12.652], [1.317, 7.613, 8.38], [8.313, 7.386, 10.773], [0.813, 2.128, 5.649], [0.723, 10.231, 10.657], [2.126, 0.716, 7.542], [2.203, 0.865, 12.476], [0.883, -0.055, 16.357], [6.137, 9.443, 5.928], [5.577, 1.731, 11.947], [3.084, 6.452, 12.13], [2.24, 10.478, 11.093], [0.559, 4.958, 10.972], [1.731, 1.892, 14.859], [5.452, 5.758, 7.051], [6.528, 0.784, 11.134], [3.242, 7.932, 6.259], [4.287, 6.706, 6.444], [6.732, 7.243, 10.454], [4.372, 2.923, 6.453], [5.309, 5.519, 8.657], [1.634, 3.772, 11.17], [1.59, 7.357, 9.959], [3.956, 1.746, 19.59], [7.78, 5.394, 18.415], [2.332, 3.091, 21.824], [4.083, 4.505, 22.31], [3.939, 5.443, 18.442], [9.352, 2.824, 19.717], [4.082, 9.752, 22.323], [5.837, 5.617, 22.029], [5.832, 8.29, 19.79], [9.331, 3.087, 21.828], [0.582, 4.502, 22.31], [2.352, 8.202, 19.687], [2.287, 4.291, 18.181], [2.332, 0.365, 22.027], [9.321, 8.104, 19.679], [4.081, 8.378, 23.795], [0.435, 0.206, 18.38], [7.578, 3.129, 23.782], [4.235, 0.246, 18.243], [9.256, 1.458, 18.183], [9.333, 1.836, 23.412], [2.332, 8.339, 21.84], [4.079, 3.133, 23.78], [0.583, 9.75, 22.323], [0.602, 1.668, 19.934], [9.412, 6.697, 18.182], [9.23, 9.457, 18.205], [0.594, 5.595, 18.602], [4.746, 5.764, 16.553], [7.584, 4.503, 22.313], [0.582, 5.937, 23.84], [7.384, 7.004, 19.584], [4.083, 0.694, 23.84], [5.83, 3.092, 21.826], [5.83, 8.34, 21.84], [0.592, 4.243, 20.173], [7.677, 4.244, 20.156], [0.583, 0.692, 23.842], [0.585, 3.131, 23.78], [7.58, 9.524, 20.196], [2.333, 7.084, 23.419], [5.839, 4.463, 18.464], [7.588, 5.936, 23.843], [9.332, 0.36, 22.032], [5.834, 0.365, 22.029], [0.59, 6.992, 20.04], [5.942, 7.182, 13.635], [2.41, 9.704, 18.385], [0.529, 9.455, 20.106], [9.334, 5.615, 22.025], [9.331, 8.336, 21.838], [4.082, 5.938, 23.839], [5.806, 2.887, 19.69], [7.581, 9.75, 22.325], [5.833, 1.84, 23.41], [9.421, 4.198, 18.21], [2.242, 2.85, 19.634], [7.559, 1.732, 20.034], [2.287, 6.784, 18.201], [2.333, 1.841, 23.409], [5.954, 1.526, 18.109], [2.331, 5.617, 22.024], [4.298, 7.012, 19.633], [4.154, 9.529, 20.184], [7.598, 0.34, 18.568], [7.583, 0.691, 23.845], [9.334, 7.083, 23.419], [0.583, 8.378, 23.795], [5.834, 7.086, 23.421], [5.868, 9.468, 18.137], [7.578, 8.377, 23.796], [5.832, 4.099, 15.544], [9.21, 4.882, 14.554], [6.973, 5.724, 16.53], [8.002, 9.741, 14.084], [9.022, 7.832, 12.107], [10.121, 1.502, 13.056], [2.462, 4.768, 15.109], [3.623, 0.716, 16.338], [7.758, 0.446, 16.075], [5.524, 2.734, 13.876], [7.896, 10.344, 15.081], [3.985, 4.224, 20.161], [0.668, 5.692, 16.243], [9.668, 3.866, 14.898], [5.845, 5.175, 16.186], [9.575, 9.841, 11.783], [0.422, 9.336, 13.683], [6.792, 0.569, 9.496], [1.131, 8.65, 14.315], [5.34, 8.129, 13.949], [8.793, 5.901, 14.193], [4.751, 9.08, 14.279], [1.581, 5.216, 15.681], [1.834, 7.951, 14.89]]}, "run_times": ["melt and quench of 2 cells with the learned potential PET-MAD, 64 runs (167 atoms): 2,391 to 5,762 s each on 4 vCPUs (AMD EPYC, Intel Xeon).", "r²SCAN relaxation, 122 runs (167 atoms): 195 to 1,183 s each on 16 vCPUs (AMD EPYC, Intel Xeon).", "HSE06 single point, 4 runs (167 atoms): 502 to 599 s each on 16 vCPUs (AMD EPYC).", "r²SCAN relaxation (167 atoms): 534 s on 16 vCPUs (AMD EPYC)."]}